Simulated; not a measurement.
{"formula": "CaFeB4", "space_group": "Pbam", "property": "plasma frequency and Fermi velocity", "method": {"name": "r²SCAN", "program": "The DFT code and BoltzTraP2 26.3.1", "known_error": "In our tests on 28 metals, its plasma frequencies missed the measured ones by 13% in the median and were mostly too high, most of all in the magnets Fe and FeSn, at 1.7 and 2.6 times the measured."}, "notes": ["These are the figures of the magnetic order that is given, and can change much with that order.", "The remaining notes are on the crystal's structure and ground state.", "r²SCAN puts the magnetic metals Cr, Fe and Co too low in energy beside many of their compounds, so one that has been made can seem unstable, most of all where that element is among its competing phases.", "r²SCAN can give a metal moments that are too large, or that the real one lacks, and can choose the wrong order."], "caution": "Some of these results are doubtful; see the notes after them.", "values": {"plasma_frequency_eV": null, "rms_fermi_velocity_1e5_m_per_s": null, "resistivity_times_mean_free_path_1e-16_ohm_m2": null}, "structure": {"cell": {"a": 5.922, "b": 11.459, "c": 3.329}, "sites": [["Ca", "4g", 0.1258, 0.1508, 0], ["Fe", "4g", 0.1255, 0.4178, 0], ["B", "4h", 0.0252, 0.6896, 0.5], ["B", "4h", 0.1122, 0.5464, 0.5], ["B", "4h", 0.1401, 0.9678, 0.5], ["B", "4h", 0.223, 0.8182, 0.5]], "relaxed_in": "r²SCAN", "starting_structure": "a calculated one from the Alexandria database"}, "ground_state": {"method": "r²SCAN", "program": "dft", "energy_above_hull_meV_per_atom": 48, "magnetic_order": "antiferromagnetic"}, "notes_on_the_results": {"notes": ["BoltzTraP2 interpolated the bands from 576 irreducible k-points. The sums over the Fermi surface are at 300 K, without spin–orbit coupling. The plasma frequency is Drude's, unscreened. All electrons are taken to have one mean free path λ, which isn't calculated. Correlations that make electrons heavier are left out. The figures below failed a check, so they are only a guide, and aren't given as values.", "The plasma frequency is 0.59 eV along b, 0.56 along a and 0.32 along c, with a root mean square of 0.50. The root-mean-square velocity is 2.51 × 10⁵ m/s. On their own k-mesh, these sums have 0.014 states per eV and atom at the Fermi level.", "The resistivity times λ is 423 × 10⁻¹⁶ Ω m² along b, 458 along a and 1100 along c, with a harmonic mean of 548. A product of over 999 isn't given as a value, since it is only rough, and the k-mesh's noise can make it far too low.", "With under 0.02 states per eV and atom at the Fermi level the sums are unsure, since the k-meshes may miss or misjudge such small pockets of carriers."]}, "run_times": {"this_property": ["r²SCAN single point with band energies, 8 runs (48 atoms, 216 k-points, spin-polarised): from 56 s (bands at 42 k-points) to 2.4 min (bands at 320 k-points) on 16 vCPUs (AMD EPYC), summing to 14 min.", "BoltzTraP2, band interpolation and Boltzmann transport, 4 runs (48 atoms, 18 bands): from 4 s (92 irreducible k-points) to 5 s (230 irreducible k-points) on 4 vCPUs (AMD EPYC), summing to 18 s.", "Together these used 3.8 vCPU-hours."]}}